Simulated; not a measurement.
{"formula": "La3Fe2Ga9", "space_group": "Immm", "property": "altermagnetism and spin splitting", "method": {"name": "r²SCAN", "program": "dft", "known_error": "Its classing of a given order agreed with a second analysis for all 137 antiferromagnets in our tests, so it is as sure as the calculated order and structure."}, "notes": ["The remaining notes are on the crystal's structure and ground state.", "r²SCAN puts the magnetic metals Cr, Fe and Co too low in energy beside many of their compounds, so one that has been made can seem unstable, most of all where that element is among its competing phases.", "r²SCAN can give a metal moments that are too large, or that the real one lacks, and can choose the wrong order."], "structure": {"cell": {"a": 4.341, "b": 9.881, "c": 12.767}, "sites": [["La", "2a", 0, 0, 0], ["La", "4i", 0, 0, 0.3109], ["Fe", "4h", 0, 0.2113, 0.5], ["Ga", "2d", 0.5, 0, 0.5], ["Ga", "8l", 0, 0.2808, 0.1271], ["Ga", "8l", 0, 0.3605, 0.3412]], "relaxed_in": "r²SCAN", "starting_structure": "a guess, made by putting other elements into a known structure and scaling its cell"}, "values": {"is_altermagnet": false, "largest_spin_moment_within_a_sphere_μB": 2.68}, "ground_state": {"method": "r²SCAN", "program": "dft", "energy_above_hull_meV_per_atom": 111, "magnetic_order": "antiferromagnetic"}, "notes_on_the_results": {"notes": ["In the calculated order, spins are opposed in all of the Fe–Fe pairs at 4.18 Å and in all at 4.34 Å. The real crystal's pattern can be another.", "It isn't an altermagnet, since a translation takes one spin's atoms to the other's, which makes the two spins' bands the same at every k-point. None of the orders that were searched is one."]}}